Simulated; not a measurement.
{"formula": "Y2MnCo2", "space_group": "Immm", "property": "plasma frequency and Fermi velocity", "method": {"name": "r²SCAN", "program": "The DFT code and BoltzTraP2 26.3.1", "known_error": "In our tests on 28 metals, its plasma frequencies missed the measured ones by 13% in the median and were mostly too high, most of all in the magnets Fe and FeSn, at 1.7 and 2.6 times the measured."}, "notes": ["BoltzTraP2 interpolated the bands from 486 irreducible k-points. The sums over the Fermi surface are at 300 K, without spin–orbit coupling. The plasma frequency is Drude's, unscreened. All electrons are taken to have one mean free path λ, which isn't calculated. Correlations that make electrons heavier are left out.", "These are the figures of the magnetic order that is given, and can change much with that order.", "The remaining notes are on the crystal's structure and ground state.", "r²SCAN puts the magnetic metals Cr, Fe and Co too low in energy beside many of their compounds, so one that has been made can seem unstable, most of all where that element is among its competing phases.", "r²SCAN can give a metal moments that are too large, or that the real one lacks, and can choose the wrong order."], "values": {"plasma_frequency_eV": 2.12, "rms_fermi_velocity_1e5_m_per_s": 2.55, "resistivity_times_mean_free_path_1e-16_ohm_m2": 30.3, "lowest_plasma_frequency_eV": 1.62, "highest_plasma_frequency_eV": 2.59, "resistivity_times_mean_free_path_along_best_axis_1e-16_ohm_m2": 21.4, "resistivity_times_mean_free_path_along_worst_axis_1e-16_ohm_m2": 43.0}, "structure": {"cell": {"a": 4.026, "b": 5.46, "c": 8.566}, "sites": [["Y", "4i", 0, 0, 0.2945], ["Mn", "2b", 0, 0.5, 0.5], ["Co", "4g", 0, 0.2894, 0]], "relaxed_in": "r²SCAN", "starting_structure": "a calculated one from the Alexandria database"}, "ground_state": {"method": "r²SCAN", "program": "dft", "energy_above_hull_meV_per_atom": 57, "magnetic_order": "antiferromagnetic"}, "notes_on_the_results": {"notes": ["The plasma frequency is 2.59 eV along a, 2.05 along b and 1.62 along c, with a root mean square of 2.12. On their own k-mesh, these sums have 0.50 states per eV and atom at the Fermi level.", "The resistivity times λ is 21.4 × 10⁻¹⁶ Ω m² along a, 34.5 along b and 43.0 along c, with a harmonic mean of 30.3."]}, "run_times": {"this_property": ["r²SCAN single point with band energies, 5 runs (10 atoms, 540 k-points, spin-polarised): from 20 s (bands at 84 k-points) to 56 s (bands at 320 k-points) on 16 vCPUs, summing to 2.8 min.", "BoltzTraP2, band interpolation and Boltzmann transport, 3 runs (10 atoms, 16 bands): from 5 s (84 irreducible k-points) to 5 s (486 irreducible k-points) on 4 vCPUs (AMD EPYC), summing to 15 s.", "Together these used 46 vCPU-minutes."]}}